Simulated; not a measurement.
{"formula": "SrMg3SiN4", "space_group": "I4_1/a", "property": "point defect", "of": {"defect": "Sr vacancy"}, "method": {"name": "DD-RSH-CAM supercell at one k-point, with the atoms held where r²SCAN left them after a search in PBEsol, and corrected for its size", "program": "VASP 6.6.1, with our DFT code for the band gap and the permittivities, and pydefect 0.10.1 for the correction"}, "notes": ["Charges from +2 to −2 were calculated, in a supercell of 72 atoms whose images lie 10.6 Å apart. There, at one mean-value k-point, away from Γ, VASP relaxed 37 defect structures with PBEsol, and then, with r²SCAN, the best at each charge that the defect held. A relaxation stops, often at its first step in the second functional, once it is predicted to gain under 4 meV more in the first or 8 meV in the second, and that gain is counted. One that runs out of steps may have up to 50 meV left. The size correction (after Kumagai and Oba) uses a static permittivity of 16.7 to 17.1 by axis.", "VASP then ran DD-RSH-CAM on four of the defect's structures and on the perfect cell, with the atoms held. Those are the states that were stable in r²SCAN or might become so, and the hybrid hasn't tested any other charge. The valence-band top is the perfect cell's highest level, moved by r²SCAN's step from its k-point to the true top, and the gap of 4.4 eV is DD-RSH-CAM's by our DFT code. DD-RSH-CAM's share of exact exchange falls from 100% at short range to 22% at long range, which is the inverse of the crystal's electronic permittivity, and is half way between at 0.4 Å.", "At a charge of 0 or above, the vacancy's holes can bond the anions around it in many ways. So further starting structures brought those anions together, or moved one towards the empty site. The most promising new structures, if any, were also relaxed in r²SCAN, and count where it finds them clearly lower. A still lower one isn't ruled out.", "Only the nearest neighbours are listed, so longer bonds may be left out.", "The remaining notes are on the crystal's structure and ground state.", "The gap in r²SCAN is typically 20 to 30% too narrow, by our tests."], "caution": "Some of these results are doubtful; see the notes after them.", "values": {"host_band_gap_eV": 4.41, "stable_charges": null, "transition_levels": [{"charges": "+2/-1", "above_valence_band_eV": null, "below_conduction_band_eV": null}, {"charges": "-1/-2", "above_valence_band_eV": 1.16, "below_conduction_band_eV": 3.25}]}, "structure": {"origin_choice": 2, "cell": {"a": 11.519, "c": 13.543}, "sites": [["Sr", "16f", 0.2393, 0.0113, 0.3248], ["Mg", "16f", 0.0032, 0.3898, 0.8204], ["Mg", "16f", 0.0213, 0.4104, 0.5604], ["Mg", "16f", 0.0264, 0.4044, 0.0621], ["Si", "16f", 0.0358, 0.427, 0.3064], ["N", "16f", 0.0436, 0.096, 0.4171], ["N", "16f", 0.0531, 0.0767, 0.2001], ["N", "16f", 0.0804, 0.0749, 0.6856], ["N", "16f", 0.0934, 0.086, 0.9485]], "relaxed_in": "r²SCAN", "starting_structure": "a measured one from the Crystallography Open Database"}, "ground_state": {"method": "r²SCAN", "program": "our DFT code", "energy_above_hull_meV_per_atom": 0, "magnetic_order": "none"}, "notes_on_the_results": {"notes": ["As the Fermi level rises through the gap, the defect's charge seems to go from +2 to −1, then −2. (+2/−1) isn't settled: at a charge of 0, a further hole may well be held like the one before it, but this method can't show by how much. The charge of +2 may not be stable at all, since the state at a charge of 0 may lie lower. (−1/−2) lies 1.16 eV above the valence-band top and 3.25 eV below the conduction-band bottom.", "Counting from the valence-band top, the study from r²SCAN's energies, in HSE06's gap of 3.8 eV, has (0/−1) not settled; (−1/−2) at 0.96 eV. That puts (−1/−2) 2.80 eV below HSE06's conduction-band bottom. That study's energy at a charge of −1 isn't plain r²SCAN's, whose self-interaction tends to spread a carrier. The trapped hole's energy is taken from its orbital, as calculated in the same structure without that carrier.", "At a charge of −2, its 7 nearest N (at first 2.64 to 2.97 Å away) move about 0.1 Å outwards, its nearest Mg (at first 3.17 Å away) moves about 0.1 Å inwards, and its 2 nearest Si (at first 3.21 Å away) move by under 0.05 Å on average. At a charge of −1, with one unpaired electron and 73% of the atoms' spin on two N, its 7 nearest N (at first 2.64 to 2.97 Å away) move about 0.1 Å outwards, its nearest Mg (at first 3.17 Å away) moves about 0.15 Å inwards, and its 2 nearest Si (at first 3.21 Å away) move by under 0.05 Å on average. At a charge of +2, one N atom nearby moves 1.6 Å towards the site, and then has 1 N at 1.30 Å.", "At a charge of +2, DD-RSH-CAM leaves a force of 2.6 eV/Å, net of any in the perfect cell, on an atom, so that state might gain up to some tenths of an eV by relaxing. With self-interaction taken out, the study in r²SCAN traps a hole 0.96 eV from the valence-band top, at a charge of −1. Methods can differ by half an eV or more on such a carrier, even on one structure.", "These further numbers aren't settled. By DD-RSH-CAM's own states, at +2, 0, −1 and −2, (0/−1) lies 1.68 eV inside the valence band, and (+2/−1) lies 0.57 eV above the valence-band top.", "The study in r²SCAN has these doubts, which the hybrid hasn't tested. With the Fermi level at the valence-band top, Mg on Sr's site and a distant vacancy of Mg together cost 1.9 eV less, so there this vacancy may turn into such a pair."], "on_the_method": {"known_error": "This sort of defect wasn't checked systematically, but donors' levels deeper than 0.1 eV were 0.4 eV from measured ones on average, and anion vacancies' 0.2 eV."}}, "run_times": {"this_property": ["Our DFT code, r²SCAN DFPT permittivity and Born charges with their ground state (72 atoms, 16 k-points, further k-points of its own for the field's response): 1.7 min on 16 vCPUs (AMD EPYC).", "Our DFT code, RPA@r²SCAN dielectric matrix at one q-point with its ground state (72 atoms, 1 k-point, 3,748 empty bands, 100 eV screening cutoff): 5.4 min on 16 vCPUs (Intel Xeon).", "Our DFT code, DD-RSH-CAM single point (72 atoms, 2×2×2 k-mesh): 2.1 min on 32 vCPUs (AMD EPYC).", "Our DFT code, DD-RSH-CAM's screened stand-in single point with band energies (72 atoms, 2×2×2 k-mesh, bands at 2 k-points): 4.5 min on 32 vCPUs (AMD EPYC).", "Our DFT code, r²SCAN single point (72 atoms, 16 k-points): 28 s on 4 vCPUs (Intel Xeon 6975P-C).", "Our DFT code, HSE06 single point with band energies (72 atoms, 2×2×2 k-mesh, bands at 2 k-points): 3.5 min on 32 vCPUs (AMD EPYC).", "Our DFT code, r²SCAN single point with band energies (72 atoms, 3×3×3 k-mesh, bands at 4 k-points): 13 s on 16 vCPUs (AMD EPYC).", "Our DFT code, r²SCAN DFPT Γ-point phonons, permittivity and Born charges with their ground state (72 atoms, 16 k-points, further k-points of its own for the field's response): 5.7 min on 16 vCPUs (AMD EPYC).", "pydefect, finite-size charge corrections, 33 runs: 2 to 5 s each on 4 vCPUs (AMD EPYC), summing to 86 s.", "Its runs, timed or not, include those on the perfect crystal, and the semilocal search for the defect's structures."]}}